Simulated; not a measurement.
{"formula": "Ba2CrTaO6", "space_group": "Fm-3m", "property": "effective masses", "method": {"name": "r²SCAN+U without spin–orbit coupling or phonons, as the bare bands' conductivity masses, averaged over each edge's carriers at 300 K", "program": "The DFT code and BoltzTraP2 26.3.1"}, "notes": ["The distance to the next band is the least at one k-point, among the states within 0.1 eV of the edge.", "The masses are averaged over magnetic domains.", "The moments are held in their order, which a real crystal may have lost at 300 K. Another order, even of nearly the same energy, can halve or double a heavy mass.", "These masses can depend strongly on the U, and with the same U two codes differed by a quarter in one of our tests. Real carriers in such a crystal may hop as small polarons, which are left out.", "The remaining notes are on the crystal's structure and ground state.", "In our tests on oxides, the gap in r²SCAN with a U missed measured ones by 0.5 eV on average, and was about as often too wide as too narrow.", "r²SCAN+U can choose the wrong magnetic order, or give one to a crystal that really has none."], "caution": "Some of these results are doubtful; see the notes after them.", "structure": {"cell": {"a": 8.061}, "sites": [["Ba", "8c", 0.25, 0.25, 0.25], ["Cr", "4a", 0, 0, 0], ["Ta", "4b", 0.5, 0.5, 0.5], ["O", "24e", 0.2519, 0, 0]], "relaxed_in": "r²SCAN+U (U = 1 eV on Cr)", "starting_structure": "a calculated one from the Alexandria database"}, "values": {"electron_mass_mₑ": 0.7, "electron_density_of_states_mass_mₑ": 1.8, "effective_density_of_conduction_states_at_300_K_per_cm3": 6e+19, "distance_to_the_next_conduction_band_of_its_spin_eV": 0.06, "hole_mass_mₑ": 3.1, "hole_density_of_states_mass_mₑ": 4.2, "effective_density_of_valence_states_at_300_K_per_cm3": 2.1e+20, "distance_to_the_next_valence_band_of_its_spin_eV": 0.25}, "ground_state": {"method": "r²SCAN+U", "program": "dft", "energy_above_hull_meV_per_atom": 0, "magnetic_order": "antiferromagnetic"}, "notes_on_the_results": {"notes": ["The magnetic cell is twice as large as the crystal's primitive cell. That folds the bands, so the next band can be the same one, brought from another wavevector.", "The remaining notes are on the crystal's structure and ground state.", "In rougher runs, whose k-points may differ, another magnetic order has nearly the lowest one's energy, and a gap in r²SCAN+U that is about 0.5 eV wider."], "on_the_method": {"known_error": "We have no test on magnets or on bands as narrow as its holes', whose masses depend strongly on the functional and the U, and whose real carriers often hop as small polarons."}}, "run_times": {"this_property": ["r²SCAN+U single point with band energies, 7 runs (20 atoms, 216 k-points, spin-polarised): from 15 s (bands at 1 k-point) to 52 s (bands at 320 k-points) on 16 vCPUs (AMD EPYC), summing to 4.1 min.", "BoltzTraP2, band interpolation and Boltzmann transport (20 atoms, 12 bands, 522 irreducible k-points): 15 s on 4 vCPUs (AMD EPYC).", "Together these used 67 vCPU-minutes."]}}